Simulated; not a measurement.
{"formula": "As2TeSe2", "space_group": "R-3m", "property": "Seebeck coefficient against doping and temperature", "of": {"carriers": "electrons"}, "method": {"name": "Boltzmann equation at a constant relaxation time, on r²SCAN's bands with spin–orbit coupling and without rVV10", "program": "The DFT code and BoltzTraP2 26.3.1", "known_error": "In our tests on 18 doped crystals with gaps under 1 eV in r²SCAN, it missed 76 measured coefficients by 24 μV/K in the median, and nine in ten by under 100. Our checks add no k-points between the lines that a note describes, so a value can occasionally be off by several times what they show, above all where many bands cross near an edge, as in a supercell."}, "notes": ["The undoped values hang on the gap, and the coefficient above all on the assumption that electrons and holes have the same relaxation time. At 300 K they hold only for a perfect crystal, since a real one's defects can outnumber so few carriers.", "Each mass is that of one parabolic band with as many electrons and the same conductivity or Seebeck coefficient. Those are of the electrons alone, and count the undoped crystal's own among them.", "The values without an axis are for grains of all orientations side by side.", "While one sign of carrier conducts, the coefficient depends on how the relaxation time changes with energy, and not on its length. The second set of values has scattering in proportion to the density of states, which in doped crystals missed measurements by more, nearly always falling short, and sometimes had the wrong sign.", "Doping only moves the Fermi level in the static crystal's bands, which is crude at 10²¹ per cm³. Phonon drag and polarons are left out, and whether the crystal can be so doped or so heated isn't calculated."], "caution": "Some of these results are doubtful; see the notes after them.", "values": {"net_doping_per_cm3": [1e+18, 1e+19, 1e+20, 1e+21], "seebeck_coefficient_microvolt_per_K": {"300 K": [-337, -162, -79, -32], "600 K": [-204, -270, -156, -71], "900 K": [-116, -174, -213, -108]}, "seebeck_coefficient_with_scattering_by_density_of_states_microvolt_per_K": {"300 K": [-269, -94, 14, -26], "600 K": [-259, -176, -29, -21], "900 K": [-178, -170, -81, -20]}, "seebeck_coefficient_by_axis_microvolt_per_K": {"a": {"300 K": [-338, -163, -81, -32], "600 K": [-235, -276, -158, -70], "900 K": [-141, -193, -216, -107]}, "c": {"300 K": [-330, -155, -74, -30], "600 K": [-99, -247, -146, -72], "900 K": [-29, -100, -201, -116]}}, "conductivity_over_relaxation_time_1e18_per_ohm_m_s": {"300 K": [0.28, 2.6, 16, 80], "600 K": [0.7, 2.0, 14, 79], "900 K": [3.1, 3.5, 12, 76]}, "conductivity_over_relaxation_time_by_axis_1e18_per_ohm_m_s": {"a": {"300 K": [0.34, 3.1, 20, 100], "600 K": [0.81, 2.4, 17, 99], "900 K": [3.6, 4.2, 15, 94]}, "c": {"300 K": [0.18, 1.6, 9.1, 39], "600 K": [0.47, 1.2, 7.6, 39], "900 K": [2.0, 2.2, 6.5, 39]}}, "undoped_seebeck_coefficient_microvolt_per_K": {"300 K": -272, "600 K": -152, "900 K": -109}, "undoped_seebeck_coefficient_with_scattering_by_density_of_states_microvolt_per_K": {"300 K": -516, "600 K": -265, "900 K": -179}, "undoped_seebeck_coefficient_by_axis_microvolt_per_K": {"a": {"300 K": -349, "600 K": -190, "900 K": -134}, "c": {"300 K": -57, "600 K": -30, "900 K": -20}}, "undoped_conductivity_over_relaxation_time_1e18_per_ohm_m_s": {"300 K": 0.011, "600 K": 0.62, "900 K": 3.1}, "undoped_conductivity_over_relaxation_time_by_axis_1e18_per_ohm_m_s": {"a": {"300 K": 0.013, "600 K": 0.72, "900 K": 3.6}, "c": {"300 K": 0.0089, "600 K": 0.44, "900 K": 2.0}}, "undoped_carriers_of_each_sign_per_cm3": {"300 K": 3e+16, "600 K": 2.4e+18, "900 K": 1.6e+19}, "fermi_level_above_the_conduction_band_bottom_eV": {"300 K": [-0.03, 0.04, 0.17, 0.37], "600 K": [-0.09, -0.02, 0.13, 0.37], "900 K": [-0.08, -0.06, 0.08, 0.34]}, "conductivity_mass_in_electron_masses": {"300 K": [0.1, 0.11, 0.17, 0.35], "600 K": [0.15, 0.15, 0.2, 0.36], "900 K": [0.21, 0.21, 0.24, 0.37]}, "seebeck_mass_in_electron_masses": {"300 K": [0.29, 0.32, 0.59, 1.1], "600 K": [0.45, 0.47, 0.7, 1.2], "900 K": [0.71, 0.72, 0.84, 1.3]}, "highest_power_factor_over_relaxation_time_1e10_W_per_m_K2_s": {"300 K": 15, "600 K": 44, "900 K": 89}, "doping_at_that_power_factor_per_cm3": {"300 K": 3e+20, "600 K": 4e+20, "900 K": 1e+21}, "seebeck_coefficient_at_that_power_factor_microvolt_per_K": {"300 K": -64, "600 K": -105, "900 K": -108}, "with_a_coefficient_of_at_least_100_microvolt_per_K": {"highest_power_factor_over_relaxation_time_1e10_W_per_m_K2_s": {"300 K": 7.3}, "doping_at_that_power_factor_per_cm3": {"300 K": 3e+19}, "seebeck_coefficient_at_that_power_factor_microvolt_per_K": {"300 K": -100}}, "gap_of_these_bands_eV": 0.31}, "structure": {"cell": {"a": 3.872, "c": 28.462}, "sites": [["As", "6c", 0, 0, 0.4009], ["Te", "3a", 0, 0, 0], ["Se", "6c", 0, 0, 0.2161]], "relaxed_in": "r²SCAN+rVV10", "starting_structure": "a calculated one from the Alexandria database"}, "ground_state": {"method": "r²SCAN+rVV10", "program": "dft", "energy_above_hull_meV_per_atom": 72, "magnetic_order": "none"}, "notes_on_the_results": {"notes": ["The undoped crystal's own electrons and holes change the coefficient by 10 μV/K or more up to 10¹⁹ per cm³ at 600 K and up to 10¹⁹ at 900 K, and the second set's often at heavier doping and lower temperature too. Those values hang on the gap, and on giving electrons and holes the same relaxation time. r²SCAN usually makes a gap too narrow. HSE06 gives these bands a gap of 0.52 eV.", "The bands have a gap of 0.31 eV, against a gap of 0.35 eV without spin–orbit coupling.", "Within 0.3 eV of their bottom, the conduction bands have minima at a point near k = (0, 0.1, 1.2) (6 valleys), at Γ (one valley, 0.18 eV higher) and at a point near k = (0.12, 0.12, 0) (6 valleys, 0.18 eV higher). Here k is in the reciprocal axes of the conventional cell. Valleys with a barrier of under 15 meV between them count as one. Where two bands cross, the interpolation can make the crossing look like a valley.", "The sums count the calculated bands' states within 1.2 eV of the band edges, with BoltzTraP2's limit on the Fermi function's argument (fd._FD_XMAX) set to 60. For the second set, our script finds the mean squared velocity at each energy in bins of 0.005 meV, on up to eight randomly shifted k-meshes.", "BoltzTraP2 interpolated the bands from 1,576 k-points that symmetry leaves distinct, and misses further points near the edges by about 1 meV. The crystal's lattice planes lie up to 9.5 Å apart, so each k-point near a band edge was put on a line of 12 across the zone, at right angles to those planes. As a check, the sums were repeated with lines of half as many, and with a Fourier series that is smoother from one line to the next, each time with other random shifts. That changes the given tables of Seebeck coefficients and conductivities by 4% or less, with a coefficient's size taken as at least 86 μV/K and at most 500.", "The highest power factor is sought among the dopings of 10¹⁷ to 10²¹ per cm³ that give the coefficient the carriers' own sign, and leave the Fermi level within 0.5 eV of the gap. At 900 K it is still rising at one of those limits. At 300 K its coefficient is under 100 μV/K in size, so the carriers' own conduction of heat would leave a poor thermoelectric.", "The remaining notes are on the crystal's structure and ground state.", "Another structure of this formula, one built by analogy with a form of Sb₂TeSe₂, in space group R3m, lies 51 meV per atom below the crystal.", "In r²SCAN+rVV10, a gap as narrow as this crystal's is often half the real one, or less."]}, "run_times": {"this_property": ["r²SCAN single point, 2 runs (5 atoms): 7 s (100 k-points) and 11 s (432 k-points) on 4 vCPUs (AMD EPYC).", "r²SCAN single point with band energies, 4 runs (5 atoms, 242 k-points): from 9 s (bands at 58 k-points) to 14 s (bands at 106 k-points) on 4 vCPUs (AMD EPYC), summing to 41 s.", "r²SCAN+SOC single point with band energies, 4 runs (5 atoms, 169 k-points): from 7 s (bands at 49 k-points) to 27 s (bands at 186 k-points) on 16 vCPUs, summing to 58 s.", "r²SCAN+SOC single point with band energies, 5 runs (5 atoms, 169 k-points): from 34 s (bands at 212 k-points) to 2.2 min (bands at 213 k-points) on 4 vCPUs (Intel Xeon), summing to 7.8 min.", "BoltzTraP2, band interpolation and Boltzmann transport, 3 runs (5 atoms, 6 bands): from 36 s to 2.6 min (both of those: 1,576 irreducible k-points) on 4 vCPUs, summing to 4.6 min.", "BoltzTraP2, band interpolation and search for valleys (5 atoms, 6 bands, 520 irreducible k-points): 26 s on 4 vCPUs (AMD EPYC).", "Together these used 71 vCPU-minutes."]}}